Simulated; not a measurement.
{"formula": "Sb2OS2", "space_group": "C2/m", "property": "relaxed structure and formation energy", "method": {"name": "r²SCAN+rVV10", "program": "our DFT code", "known_error": "On layered crystals in our tests, it missed measured formation enthalpies by 0.08 eV per atom and volumes by 1.9% on average. Its competing phases and elements may have used one too. Put on one zero, their energies agreed within 0.13 meV per atom in nine of ten, but about one magnetic run in fifty ended in another state."}, "notes": ["A learned potential took the relaxation's first steps, and DFT finished it. No distortion of lower symmetry was looked for, except any that an order of spins or orbitals brings, so the crystal may be unstable against one.", "The values with spin–orbit coupling rest on a further run, with no atom moved. All the others leave it out. In our tests on six compounds, our DFT code and VASP differed by 0.01 eV per atom on average in the coupling's effect on the formation energy.", "The hull is built from a list of measured and predicted phases of these elements, in the same method. Most of those were relaxed by a learned potential and then loosely by DFT, which in a few left the potential's cell as it was.", "A label such as Sb1 counts that element's sites, in the structure's order.", "The formation energy is relative to rhombohedral Sb, O₂ molecules and orthorhombic S₈.", "The relaxed crystal is itself among the listed phases, one from the Materials Project.", "The gap in r²SCAN+rVV10 is typically 20 to 30% too narrow, by our tests."], "values": {"formation_energy_eV_per_atom": -0.698, "energy_above_hull_meV_per_atom": 0, "cohesive_energy_eV_per_atom": 3.62, "band_gap_eV": 1.47, "gap_is_direct": false, "least_direct_gap_eV": 1.51, "density_g_per_cm3": 4.9, "volume_Å3_per_atom": 21.95, "magnetic_order": "none", "formation_energy_with_spin_orbit_eV_per_atom": -0.686, "band_gap_with_spin_orbit_eV": 1.4, "least_direct_gap_with_spin_orbit_eV": 1.45, "dimensions_of_bonding": 2, "is_polar": false, "nearest_neighbours_Å": {"Sb–O": 2.03, "Sb–S": 2.44}, "neighbours": {"Sb1": "5 S (1 at 2.44, 2 at 2.71 and 2 at 2.85 Å) [SbS₅ square pyramid]", "Sb2": "3 O (1 at 2.03 and 2 at 2.14 Å) and 1 S at 2.50 Å [SbO₃S, all to one side, with angles of 72, 85, 99 and 141°]", "O": "3 Sb (1 at 2.03 and 2 at 2.14 Å)", "S1": "3 Sb (1 at 2.44 and 2 at 2.85 Å)", "S2": "3 Sb (1 at 2.50 and 2 at 2.71 Å)"}, "shortest_distances_of_other_pairs_Å": {"Sb–Sb": 3.37}, "lowest_mixture_of_other_formulas": [{"formula": "Sb2S3", "space_group": "Pnma", "share_of_atoms": 0.667, "formation_energy_eV_per_atom": -0.319, "structure_is_from": "the Materials Project"}, {"formula": "Sb2O3", "space_group": "Pccn", "share_of_atoms": 0.333, "formation_energy_eV_per_atom": -1.449, "structure_is_from": "the Materials Project"}], "energy_above_that_mixture_meV_per_atom": -2}, "measured": ["Measured: density 4.68 g/cm³ (kermesite).", "Measured: density 4.69 g/cm³ (kermesite, calculated from X-ray cell).", "Measured on Sb2S2O (P-1): volume 21.36 Å³/atom (diffraction).", "Measured on Sb2S2O (P-1): volume 22.01 Å³/atom (diffraction)."], "structure": {"cell": {"a": 10.997, "b": 4.037, "c": 10.12, "beta": 102.22}, "sites": [["Sb", "4i", 0.1164, 0, 0.3825], ["Sb", "4i", 0.1961, 0, 0.8669], ["O", "4i", 0.258, 0, 0.0702], ["S", "4i", 0.3424, 0, 0.4144], ["S", "4i", 0.4018, 0, 0.7997]], "relaxed_in": "r²SCAN+rVV10", "before_relaxation": {"source": "a calculated one from the Materials Project", "space_group": "C2/m", "cell": {"a": 11.239, "b": 4.052, "c": 10.238, "beta": 101.81}, "sites": [["Sb", "4i", 0.1212, 0, 0.3835], ["Sb", "4i", 0.1964, 0, 0.8691], ["O", "4i", 0.2603, 0, 0.0692], ["S", "4i", 0.3419, 0, 0.4163], ["S", "4i", 0.395, 0, 0.7968]]}}, "notes_on_the_results": {"notes": ["Through its 5 S, Sb1 shares edges with 4 Sb, and corners with 2 Sb (Sb–S–Sb 104°). Through its 3 O and 1 S, Sb2 shares edges with 2 Sb, and corners with 4 Sb (Sb–O/S–Sb 104 to 141°).", "The strongest bonds, judged by their lengths, form layers, and the shortest contact between those is S–S at 3.53 Å.", "The Sb₂O₃ in the mixture lies 4 meV per atom below its usual form, which is in space group Fd-3m (COD 9007609).", "Another structure of this formula, a measured one (COD 9009342) in space group P-1, lies 3 meV per atom below the crystal, which counts as a tie, and its volume is about 2% larger.", "No moments survive from a start with parallel spins.", "The band gap is indirect, from the zone-boundary point k = (1, 0, 0) to the zone-boundary point k = (1, 0, −0.5). The least direct gap lies at a point near k = (1.02, 0, −0.13). Here k is in the reciprocal axes of the conventional cell."]}, "run_times": {"relaxation_and_ground_state": ["The learned potential PET-MAD, first guess at the structure, which DFT may not use (10 atoms): 26 s on 4 vCPUs (AMD EPYC).", "Our DFT code, r²SCAN+rVV10 single point, 2 runs (10 atoms): 7 s (30 k-points) and 10 s (48 k-points, spin-polarised) on 4 vCPUs (AMD EPYC).", "Our DFT code, r²SCAN+rVV10 relaxation, 2 runs (10 atoms): 10 s (48 k-points, 10 steps) and 10 s (180 k-points, 4 steps) on 16 vCPUs (AMD EPYC).", "Our DFT code, r²SCAN+rVV10 single point with band energies (10 atoms, 48 k-points, bands at 90 k-points): 8 s on 16 vCPUs (AMD EPYC).", "Our DFT code, r²SCAN+rVV10 single point with band energies, 2 runs (10 atoms, 48 k-points): 8 s (bands at 11 k-points) and 12 s (bands at 12 k-points) on 4 vCPUs (AMD EPYC).", "Our DFT code, r²SCAN+rVV10+SOC single point with band energies (10 atoms, 30 k-points, bands at 11 k-points): 9 s on 16 vCPUs (AMD EPYC).", "Together these used 14 vCPU-minutes."]}}